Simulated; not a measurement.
{"formula": "GdTa3O9", "space_group": "Pnma", "property": "band gap and magnetic moments under pressure", "method": {"name": "r²SCAN, from cells of slightly less and more volume with the shape and atoms relaxed, at 0 K", "program": "dft", "known_error": "In our tests of r²SCAN on nine mostly stiff crystals without moments, the gap's dE/d ln V was on average 1.0 eV from the measured one and its dE/dP 7 meV per GPa, though a soft crystal's error per GPa can be many times that, and those tests say nothing of a magnet's slopes."}, "notes": ["The slopes leave out spin–orbit coupling, which can change them.", "The remaining notes are on the crystal's structure and ground state.", "In a wide-gap oxide of Ti, V, Nb, Ta, Mo or W, the gap in r²SCAN is typically 0 to 15% below the measured edge of absorption, by our tests.", "r²SCAN can choose the wrong magnetic order, or give one to a crystal that really has none."], "caution": "Some of these results are doubtful; see the notes after them.", "structure": {"cell": {"a": 6.453, "b": 7.604, "c": 12.496}, "sites": [["Gd", "4c", 0.0561, 0.25, 0.4686], ["Ta", "4a", 0, 0, 0], ["Ta", "8d", 0.204, 0.0024, 0.7133], ["O", "4c", 0.1649, 0.25, 0.6714], ["O", "4c", 0.2997, 0.25, 0.1947], ["O", "4c", 0.4296, 0.25, 0.4735], ["O", "8d", 0.015, 0.0432, 0.8429], ["O", "8d", 0.1047, 0.0333, 0.332], ["O", "8d", 0.207, 0.5298, 0.5376]], "relaxed_in": "r²SCAN", "starting_structure": "a calculated one from the Alexandria database"}, "values": {"gap_slope_with_pressure_meV_per_GPa": null, "gap_slope_with_log_volume_eV": null, "least_direct_gap_slope_with_log_volume_eV": null, "log_moment_slope_with_log_volume": 0.02, "hydrostatic_bulk_modulus_GPa": 183}, "ground_state": {"method": "r²SCAN", "program": "dft", "energy_above_hull_meV_per_atom": 10, "band_gap_eV": 3.28, "band_gap_with_spin_orbit_eV": 3.24, "magnetic_order": "antiferromagnetic", "kind_of_order_is_decided_in_this_method": false}, "notes_on_the_results": {"notes": ["With 2% less and more volume (steps of 0.02 in ln V), and the shape and atoms relaxed, in the same magnetic order, the pressure changes by +3.88 and −3.46 GPa, which is a bulk modulus of 183 GPa. Each 1% of volume changes a by 0.27%, b by 0.29% and c by 0.44%.", "The r²SCAN gap changes by +37 meV when squeezed and by −29 meV when stretched. Those make no single slope. The squeezed side alone gives a dE/d ln V of −1.86 eV and the stretched side −1.45, and neither counts as a result.", "The least direct gap changes by +37 meV when squeezed and by −29 meV when stretched. Those make no single slope. The squeezed side alone gives a dE/d ln V of −1.86 eV and the stretched side −1.45, and neither counts as a result.", "The integral of the spin density's size, which is 0.54 μB per atom, changes by −0.04% when squeezed and by +0.03% when stretched, so d ln m/d ln V is 0.02.", "The remaining notes are on the crystal's structure and ground state.", "The crystal lies 10 meV per atom above another structure of this formula, one from the Materials Project in space group P2_1/m.", "The magnetic order is undecided, since the lowest states are too close to rank with confidence."]}, "run_times": {"this_property": ["r²SCAN relaxation in a fixed cell, 6 runs (52 atoms, 72 k-points, spin-polarised): from 2.3 min (4 steps) to 7.4 min (5 steps) on 16 vCPUs, summing to 30 min.", "r²SCAN single point with band energies, 3 runs (52 atoms, 72 k-points, bands at 33 k-points, spin-polarised): 74 s to 3.0 min each on 16 vCPUs, summing to 6.3 min.", "Together these used 9.8 vCPU-hours."]}}